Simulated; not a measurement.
{"formula": "CsPrS2", "space_group": "R-3m", "property": "point defect", "of": {"defect": "interstitial Pr"}, "method": {"name": "HSE06 supercell at one k-point, with the atoms held where r²SCAN+rVV10 left them after a search in PBEsol, and corrected for its size, with the 4f electrons of Pr held in the core, as many as Pr³⁺ has", "program": "VASP 6.6.1, with our DFT code for the band gap and the permittivities, and pydefect 0.10.1 for the correction", "known_error": "This sort of defect wasn't checked systematically, but donors' levels deeper than 0.1 eV were 0.3 eV from measured ones on average, and anion vacancies' 0.5 eV; any level at which the 4f shell of Pr gains or loses an electron is missing, and so is any charge that needs one."}, "notes": ["Charges from +3 to −1 were calculated, in a supercell of 48 atoms whose images lie 12.0 Å apart. There, at one mean-value k-point, away from Γ, VASP relaxed 14 defect structures with PBEsol, and then, with r²SCAN+rVV10, the best at each charge that the defect held. A relaxation stops, often at its first step in the second functional, once it is predicted to gain under 4 meV more in the first or 8 meV in the second, and that gain is counted. One that runs out of steps may have up to 50 meV left. The size correction (after Kumagai and Oba) uses a static permittivity of 8.7 to 14.5 by axis.", "Each charge's spin was chosen at a k-point that splits degenerate levels, and in PBEsol unless another came close there, so a higher one may be the true one. Only its likeliest places were calculated, so a lower one may have been missed. Only the nearest neighbours are listed, so longer bonds may be left out.", "The remaining notes are on the crystal's structure and ground state.", "Pr is calculated as trivalent, with its 4f electrons held in the core, so their moment and levels are left out. Its PAW file is pslibrary's, regenerated with an added f projector that was set by agreement with VASP.", "The gap in r²SCAN+rVV10 is usually too narrow, but the 4f levels that are left out, above all Pr's and Tb's, can really lie inside a wide gap, and make the real one narrower still."], "caution": "Some of these results are doubtful; see the notes after them.", "structure": {"cell": {"a": 4.242, "c": 24.194}, "sites": [["Cs", "3a", 0, 0, 0], ["Pr", "3b", 0, 0, 0.5], ["S", "6c", 0, 0, 0.23]], "relaxed_in": "r²SCAN+rVV10", "starting_structure": "a calculated one from the Materials Project"}, "values": {"host_band_gap_eV": 3.01, "stable_charges": [3, 2, 1, 0], "transition_levels": [{"charges": "+3/+2", "above_valence_band_eV": 2.15, "below_conduction_band_eV": 0.85}, {"charges": "+2/+1", "above_valence_band_eV": 2.56, "below_conduction_band_eV": 0.45}, {"charges": "+1/0", "above_valence_band_eV": 2.76, "below_conduction_band_eV": 0.25}]}, "ground_state": {"method": "r²SCAN+rVV10", "program": "our DFT code", "energy_above_hull_meV_per_atom": 0, "magnetic_order_without_4f_moments": "none"}, "notes_on_the_results": {"notes": ["VASP then ran HSE06 on five of the defect's structures and on the perfect cell, with the atoms held. Those are the states that were stable in r²SCAN or might become so, and the hybrid hasn't tested any other charge. The valence-band top is the perfect cell's highest level, moved by r²SCAN's step from its k-point to the true top, and the gap of 3.0 eV is HSE06's by our DFT code. The 4f electrons of Pr are held in the core, so any band edge, level or trapping that they would bring is left out.", "As the Fermi level rises through the gap, the defect's charge goes from +3 to +2, then +1, then 0. (+3/+2) lies 2.15 eV above the valence-band top and 0.85 eV below the conduction-band bottom. (+2/+1) lies 2.56 eV above the valence-band top and 0.45 eV below the conduction-band bottom. (+1/0) lies 2.76 eV above the valence-band top and 0.25 eV below the conduction-band bottom. No negative state was found to be stable in the gap (though the crossing (0/−1) lies only 0.15 eV inside the conduction band).", "Counting from the valence-band top, the study from r²SCAN+rVV10's energies, in the same gap, has (+3/+2) at 2.11 eV; (+2/+1) at 2.49 eV; (+1/0) at 2.75 eV.", "At a charge of +3, it has 4 S at 2.71 to 2.89 Å, and 3 Cs atoms have moved 0.7 to 0.8 Å away from it. At a charge of +2, with one unpaired electron and 64% of the atoms' spin on one Pr, it has 4 S at 2.74 to 2.95 Å and 3 Cs at 3.25 to 3.30 Å. At a charge of +1, with two unpaired electrons and 56% of the atoms' spin on one Pr, it has 4 S at 2.79 to 3.07 Å and 3 Cs at 3.19 to 3.24 Å. At a charge of 0, with three unpaired electrons and 67% of the atoms' spin on two Pr, it has 4 S at 2.76 to 3.25 Å, 3 Cs at 3.20 to 3.26 Å and 1 Pr at 3.28 Å.", "The charge +1 is stable by only 0.10 eV, which is within this method's error, so it may not be stable at all. HSE06 often makes so wide a gap too narrow, by a few tenths of an eV or, in the widest, by over 2 eV, so levels may lie further from one edge or both than is given, and one just inside the true gap may be missed.", "Another form of this crystal is 3 meV per atom lower, so this one may be unstable to a distortion that this supercell can't hold."]}, "run_times": {"this_property": ["Our DFT code, r²SCAN single point, 2 runs (4 atoms): 6 s (81 k-points) and 9 s (392 k-points) on 4 vCPUs (Intel Xeon).", "Our DFT code, r²SCAN single point with band energies, 3 runs (4 atoms): from 6 s (81 k-points, bands at 50 k-points) to 6 s (196 k-points, bands at 4 k-points) on 4 vCPUs (Intel Xeon), summing to 18 s.", "Our DFT code, HSE06 single point with band energies (4 atoms, 81 k-points, bands at 1 k-point): 16 s on 16 vCPUs (Intel Xeon).", "Our DFT code, r²SCAN DFPT Γ-point phonons, permittivity and Born charges with their ground state (4 atoms, 196 k-points, 256-point k-mesh for the field's response in a reduced basis, 672-point k-mesh for the sum of the electric susceptibility): 1.8 min on 16 vCPUs (Intel Xeon).", "pydefect, finite-size charge corrections, 20 runs: 2 to 3 s each on 4 vCPUs, summing to 41 s.", "Its runs, timed or not, include those on the perfect crystal, and the semilocal search for the defect's structures."]}}